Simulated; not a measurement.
{"fragment": "HF", "formula": "HF", "face": "Mo(111)", "about": "Part of a network of reactions for the thermal atomic layer deposition of Mo on itself. The slab was cut from the crystal at rev-vdW-DF2's lattice (a = 3.149 Å), and is 9.7 Å thick, with its lowest 50% of atoms held. In rev-vdW-DF2 its surface energy is 8% above that of the lowest face that was tried, (110). In rev-vdW-DF2's tests of this slab with Cl, CO and an adatom, a finer k-mesh than the energies' moved an energy of adsorption by up to 0.03 eV (1.5%), a wider cell (where the site was the same) by 0.010 eV (0.6%), and more held layers by 0.06 eV (3.7%), where the percentages are of those energies' mean size.", "method": "Plane-wave PAW DFT. rev-vdW-DF2 made the structures and vibrations, from starts that learned potentials proposed, and r²SCAN+rVV10, optB88-vdW and RPBE are single points on those structures. optB88-vdW is close kin to rev-vdW-DF2, so their agreement shows little, and RPBE has no dispersion, so it binds large fragments too weakly. A star marks what is adsorbed. Each fragment is alone in its cell on a clean face, where a film that grows is crowded and rough. Energies are electronic, with no zero-point energy unless they say so. The slab is Mo84, with its lowest 42 atoms held, in a cell of 1.20 nm² by 25 Å, with a dipole correction. Its k-mesh is 2×2 shifted for structures and 3×3 shifted for energies, which are extrapolated from a Gaussian smearing of 0.2 eV. Each energy had a search for lower electronic states. rev-vdW-DF2's also tested for a magnet, and the other methods have spin only where it found one. Free molecules and solids were relaxed in rev-vdW-DF2 too, in cells and meshes of their own, and each method has one cutoff for them and the slab. Atoms count as bonded within 1.22 times the sum of their covalent radii plus 0.1 Å, and hollows of different stacking aren't told apart. Wavenumbers are with the slab held still, so by the reduced mass the stretch of a bond to one of its atoms is too low, by up to about half where that atom is much the lighter.", "search": "The learned potential PET-MAD relaxed 32 starts, which were made by docking it at random sites. It then tried 16 changes to the lowest. Another learned potential relaxed 48 more starts. DFT relaxed 3 of the proposed structures.", "known_errors": ["Against 9 binding energies of H, O and small molecules on Ru, Rh and Ir, derived from measurements, the mean absolute error was 0.33 eV (29% of the mean size) in rev-vdW-DF2, 0.49 (43%) in r²SCAN+rVV10, 0.33 (29%) in optB88-vdW and 0.29 (25%) in RPBE. In rev-vdW-DF2, all of them were too strong. RPBE's error is mostly that of NH₃ and two alkanes, which it binds too weakly or not at all. In rev-vdW-DF2, 7 differences between them of over 0.2 eV (0.61 on average) were 25% off, and 100% had the right sign. So rev-vdW-DF2 missed our pass mark (0.2 eV and 25%, with differences under 50% off and 85% right in sign). Trends between faces are barely tested. No measured case had a halogen, a precursor or a large ligand, or was on Mo or a compound.", "A random 75 early fragments were searched again, about three times as hard and from another seed. In rev-vdW-DF2 that found a state over 0.1 eV lower (3% of a mean formation energy) in 6 of them, by at most 0.8 eV. The larger ones among them had had about 50 to 65 starts on PET-MAD, where later ones have 112."], "adsorption_energy_eV": {"reaction": "HF(g) → HF*", "rev-vdW-DF2": -0.53, "r²SCAN+rVV10": -0.64, "optB88-vdW": -0.52, "RPBE": -0.26, "range": "0.38 eV, 78% of their mean size (0.12 eV without RPBE)", "signs": "agree"}, "desorption": {"about": "Whole, by detailed balance with an ideal gas, assuming that every collision sticks with no barrier, on 15 sites a nm². It may react sooner. The adsorbate's atoms vibrate harmonically on a rigid slab, with imaginary modes and those under 50 cm⁻¹ raised to that, which understates the entropy of what is loosely bound.", "°C": [200, 300, 400], "rev-vdW-DF2_zero_point_change_on_adsorbing_eV": 0.01, "free_energy_of_adsorption_at_10_Pa_eV": {"rev-vdW-DF2": [0.44, 0.65, 0.85], "r²SCAN+rVV10": [0.33, 0.53, 0.73], "optB88-vdW": [0.45, 0.65, 0.85], "RPBE": [0.71, 0.92, 1.12]}, "log10_rate_constant_per_s": {"rev-vdW-DF2": [9.0, 9.9, 10.5], "r²SCAN+rVV10": [7.8, 8.9, 9.7], "optB88-vdW": [9.0, 9.9, 10.6], "RPBE": [11.9, 12.3, 12.6], "range": [4.1, 3.4, 2.9], "range_without_RPBE": [1.2, 1.0, 0.9]}}, "in_rev-vdW-DF2": {"bonded": "F to 1 Mo", "bonds_to_the_slab_Å": {"F1–Mo(s)": [2.4]}, "own_bonds_Å": {"F1–H2": 0.99}, "bader_charge_e": -0.17, "bader_charges_e": {"F1": -0.76, "H2": 0.59}, "work_function_eV": {"clean": 4.27, "with_it": 4.38}, "d_band_centre_of_the_bonded_atoms_when_clean_eV": -0.09, "largest_move_of_a_slab_atom_Å": 0.05, "wavenumbers_cm-1": "67 108 169 290 619 2787", "structure_Å": "F1 0.00 0.00 1.96; H2 0.24 -0.70 1.29; Mo(s) -0.46 1.36 0.04"}, "run_times": ["a search for a fragment's poses with the learned potential PET-MAD (86 atoms): 141 s on 16 vCPUs (Intel Xeon).", "relaxations with a learned potential, and not DFT (86 atoms): 7 s on one shared H100.", "rev-vdW-DF2 relaxation of a slab, 4 runs (84 to 86 atoms): 71 to 199 s each on 16 vCPUs (AMD EPYC, Intel Xeon).", "rev-vdW-DF2 single point on a slab, with a search for lower electronic states, 3 runs (84 to 86 atoms): 55 to 929 s each on 16 vCPUs (AMD EPYC, Intel Xeon).", "r²SCAN+rVV10 single point on a slab, with a search for lower electronic states, 2 runs (84 to 86 atoms): 183 to 775 s each on 16 vCPUs (AMD EPYC, Intel Xeon).", "optB88-vdW single point on a slab, with a search for lower electronic states, 2 runs (84 to 86 atoms): 81 to 88 s each on 16 vCPUs (AMD EPYC, Intel Xeon).", "RPBE single point on a slab, with a search for lower electronic states, 2 runs (84 to 86 atoms): 55 to 168 s each on 16 vCPUs (AMD EPYC, Intel Xeon).", "rev-vdW-DF2 force constants of an adsorbate by finite differences in the DFT code (86 atoms): 217 s on 16 vCPUs (AMD EPYC)."]}